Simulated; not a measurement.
{"formula": "TlAgO2", "space_group": "R-3m", "property": "band gap", "method": {"name": "HSE06, without phonons or spin–orbit coupling, but for the values that name the coupling", "program": "dft", "known_error": "In our tests on 80 compounds of Cu or Ag, HSE06 missed the measured gap by 0.35 eV on average, and was usually too narrow."}, "notes": ["HSE06's band edges were sought on its k-mesh, at points where the ground state's bands lie at or near their edges, and where its own levels pointed to a narrower gap. So a place that symmetry doesn't fix is usually taken from those bands, and is only rough.", "The change that spin–orbit coupling makes to the gap is from HSE06 made self-consistent with it.", "Coordinates of k are in the reciprocal axes of the conventional cell.", "The remaining notes are on the crystal's structure and ground state.", "r²SCAN puts Cu's and Ag's filled d levels too high, so such a compound's gap is typically 0.8 to 1.5 eV too narrow, and can close."], "values": {"band_gap_eV": 0.26, "gap_type": "indirect", "valence_top_at": "near k = (0.18, 0.41, 1)", "conduction_bottom_at": "Γ", "least_direct_gap_eV": 0.74, "least_direct_gap_at": "Γ", "band_gap_with_spin_orbit_eV": 0.26, "least_direct_gap_with_spin_orbit_eV": 0.73}, "structure": {"cell": {"a": 3.427, "c": 19.199}, "sites": [["Tl", "3a", 0, 0, 0], ["Ag", "3b", 0, 0, 0.5], ["O", "6c", 0, 0, 0.3921]], "relaxed_in": "r²SCAN", "starting_structure": "a calculated one from the Materials Cloud three-dimensional crystals database, as copied in the data set Massive Atomic Diversity"}, "ground_state": {"method": "r²SCAN", "program": "dft", "energy_above_hull_meV_per_atom": 0, "band_gap_eV": 0.0, "band_gap_with_spin_orbit_eV": 0.0, "magnetic_order": "none"}, "run_times": {"this_property": ["HSE06 single point with band energies, 2 runs (4 atoms, 256 k-points, bands at 3 k-points): 10 s each on 16 vCPUs (AMD EPYC).", "HSE06 single point (4 atoms, 256 k-points): 11 s on 16 vCPUs (AMD EPYC).", "HSE06+SOC single point with band energies, 2 runs (4 atoms, 256 k-points): 51 s (bands at 3 k-points) and 74 s (bands at 2 k-points) on 16 vCPUs (AMD EPYC).", "Together these used 42 vCPU-minutes."]}}